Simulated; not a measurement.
{"formula": "La8CuZn2", "space_group": "C2/m", "property": "relaxed structure and formation energy", "method": {"name": "r²SCAN", "program": "dft", "known_error": "On alloys and other crystals with few anions or none in our tests, it missed measured formation enthalpies by 0.05 eV per atom and volumes by 1.5% on average. Its competing phases and elements may have used any of our builds. Put on one zero, their energies agreed within 0.13 meV per atom in nine of ten, but about one magnetic run in fifty ended in another state."}, "notes": ["The hull is built from a list of measured and predicted phases of these elements, in the same method. Most of those were relaxed by a learned potential and then loosely by DFT, which in a few left the potential's cell as it was.", "In our tests the cohesive energies of 22 transition metals missed by 0.4 eV per atom on average, and a compound carries its elements' errors in proportion.", "The states at the Fermi level are averaged over about 0.1 eV.", "A label such as La1 counts that element's sites, in the structure's order.", "The formation energy is relative to double hcp La, fcc Cu and hcp Zn.", "Our list of phases has no other structure of this formula, so none was compared."], "values": {"formation_energy_eV_per_atom": -0.144, "energy_above_hull_meV_per_atom": 19, "cohesive_energy_eV_per_atom": 3.62, "band_gap_eV": 0.0, "states_at_fermi_level_per_eV_per_atom": 0.94, "unenhanced_sommerfeld_coefficient_mJ_per_K2_per_mol_of_atoms": 2.22, "density_g_per_cm3": 6.49, "volume_Å3_per_atom": 30.37, "magnetic_order": "none", "dimensions_of_bonding": 3, "is_polar": false, "nearest_neighbours_Å": {"La–Zn": 3.07, "La–Cu": 3.09}, "neighbours": {"La1": "1 Cu at 3.18 Å, 10 La at 3.50 to 3.91 Å and 2 Zn at 3.55 Å", "La2": "1 Cu at 3.11 Å, 3 Zn (2 at 3.16 and 1 at 3.17 Å) and 7 La at 3.43 to 3.89 Å", "La3": "4 Zn (1 at 3.07, 2 at 3.37 and 1 at 3.87 Å) and 8 La at 3.43 to 3.92 Å", "La4": "2 Cu at 3.09 Å, 1 Zn at 3.20 Å and 8 La at 3.25 to 3.91 Å", "Cu": "8 La (4 at 3.09, 2 at 3.11 and 2 at 3.18 Å) [cube]", "Zn": "10 La at 3.07 to 3.87 Å"}, "energy_above_that_mixture_meV_per_atom": 19}, "structure": {"cell": {"a": 18.867, "b": 5.253, "c": 6.91, "beta": 102.65}, "sites": [["La", "4i", 0.0893, 0, 0.4472], ["La", "4i", 0.1608, 0, 0.9598], ["La", "4i", 0.2962, 0, 0.6991], ["La", "4i", 0.4763, 0, 0.212], ["Cu", "2a", 0, 0, 0], ["Zn", "4i", 0.3125, 0, 0.2674]], "relaxed_in": "r²SCAN", "before_relaxation": {"source": "a calculated one from the Alexandria database", "space_group": "C2/m", "cell": {"a": 18.789, "b": 5.254, "c": 6.999, "beta": 103.5}, "sites": [["La", "4i", 0.0896, 0, 0.4509], ["La", "4i", 0.1609, 0, 0.9651], ["La", "4i", 0.2982, 0, 0.6934], ["La", "4i", 0.4774, 0, 0.2204], ["Cu", "2a", 0, 0, 0], ["Zn", "4i", 0.3136, 0, 0.267]]}}, "notes_on_the_results": {"notes": ["DFT reaches this structure both by itself and after a learned potential has taken the relaxation's first steps. No distortion of lower symmetry was looked for, except any that an order of spins or orbitals brings, so the crystal may be unstable against one.", "No lower state came from starting with parallel or opposed spins."]}, "run_times": {"relaxation_and_ground_state": ["The learned potential PET-MAD, first guess at the structure, which DFT may not use (11 atoms): 11 s on 4 vCPUs (AMD EPYC).", "r²SCAN single point, 4 runs (11 atoms): from 18 s (135 k-points, light settings) to 58 s (36 k-points, spin-polarised) on 4 vCPUs (AMD EPYC), summing to 2.6 min.", "r²SCAN single point, 18 runs: from 14 s (11 atoms, 135 k-points, spin-polarised, light settings) to 38 s (22 atoms, 60 k-points, spin-polarised, light settings) on 16 vCPUs (AMD EPYC), summing to 7.4 min.", "r²SCAN relaxation, 3 runs (11 atoms): from 14 s (48 k-points, 6 steps) to 41 s (144 k-points, 13 steps) on 16 vCPUs (AMD EPYC), summing to 78 s.", "r²SCAN single point with band energies (11 atoms, 144 k-points, bands at 225 k-points): 23 s on 16 vCPUs (AMD EPYC).", "Together these used 2.6 vCPU-hours."]}}